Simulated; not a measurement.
{"material": "amorphous SiO₂/largely crystalline HfO₂ with an oxide layer of 50% Ca and 50% Zr", "family": "dipole layers between amorphous silica and largely crystalline hafnia", "design": {"dopant": "Zr", "codopant": "Ca", "share": 50}, "added_cations_1e14_per_cm2": {"Ca": 3.63, "Zr": 3.63}, "method": "Learned potentials made this structure. NEP89 quenched the two films, and PET-MAD relaxed them, and then, with every mass set to 25 u, melted the middle of the stack at 5000 K, held it at 3200 K for 4.5 ps, cooled it to 1400 K in 9 ps and then to 100 K, and relaxed it. r²SCAN at 500 eV (PAW, Γ point, dipole correction) then relaxed it for up to 12 steps, towards 0.12 eV/Å. Atoms tagged 0 stayed where the potentials put them, and those tagged 2 moved as one body. The undoped stacks' and crystalline oxides' values were calculated beforehand in the DFT code, with the same PAW files. A threshold shift is the vacuum step of a blank, which is the same stack with a layer of HfO₂, less this stack's.", "check_against_measurements": "This method missed its check: for six elements, differences between mean shifts were 0.32 V off, where 0.25 was allowed and predicting no change gives 0.44. That supports a large change's direction, and not its size. The other quantities are unchecked. No measured shift was compared for Ca. No measured shift was compared for Zr.", "limits": "There is no silicon channel, gate metal or fixed charge, and the layer was put at the interface by hand. The potentials have no explicit long-range electrostatics. PET-MAD's energies favour large dipoles more than r²SCAN's do, so it probably exaggerates differences between layers. The slab's free faces can set its gap. The melt's height is fixed by an assumed volume for each oxide, which the added thickness mostly repeats.", "note": "This is one small glass. Its step scatters from glass to glass by 0.6 to 1.2 V, depending on the layer, so only the mean of many is a prediction. A state's shares are as the DFT code divides it among the atoms, and another division would give other shares.", "zero_of_the_shifts": "The blank only adds HfO₂ to HfO₂, which should shift nothing, yet its vacuum step lies 0.26 ± 0.05 V from that of the stack with no layer, for an unknown cause. So the zero of these shifts is unsure by about that much, and those from the blank were mostly more negative than the measured ones.", "threshold_shift_of_all_cells_V": {"mean": -0.482, "standard_error": 0.075, "cells": 127, "mean_from_the_stack_with_no_layer": -0.213}, "r2SCAN": {"vacuum_step_hafnia_less_silica_eV": -1.14, "slab_gap_eV": 4.167, "highest_filled_state_shares": {"O": 0.94, "Si": 0.03, "Hf": 0.0, "Zr": 0.01, "Ca": 0.02}, "lowest_empty_state_shares": {"O": 0.38, "Si": 0.01, "Hf": 0.38, "Zr": 0.21, "Ca": 0.01}, "threshold_shift_V": -0.5, "largest_force_left_eV_per_angstrom": 0.094, "dopants": {"Ca": {"effective_coordination_number": 5.16, "oxygen_bond_angstrom": 2.378, "share_of_its_oxygens_on_Si": 0.59, "share_of_its_oxygens_on_Hf": 0.41}, "Zr": {"effective_coordination_number": 4.74, "oxygen_bond_angstrom": 2.04, "share_of_its_oxygens_on_Si": 0.39, "share_of_its_oxygens_on_Hf": 0.56}}, "Si_O_Si_bridges": 43, "oxygens_on_one_Si": 10, "O_O_bonds": 0}, "HSE06_on_that_structure": {"vacuum_step_hafnia_less_silica_eV": -1.29, "slab_gap_eV": 5.258}, "structure_from_the_learned_potentials": {"cell_angstrom": [10.5, 10.5, 29.0], "elements": "O O Si O Si O Si O O O O Si O Si O O Si O O O O O O Si O O O O Si O O O Si Si Si O O Si O O Si O Si O O Si Si O O Si O Si Si O Si Si O O O O O O O O O O O Si O O Si Si O O Hf Hf O O O Hf Hf O O O O Hf Hf O Hf O Hf Hf O O O O O O O Hf Hf O O O O O O O O O Hf Hf O O O Hf Hf O O Hf O Hf O O O O Hf O Hf Hf O Hf Hf O O O O O Hf O Hf O O O O O O O O Zr O O Zr Ca O Ca Ca O Zr Zr O O O Ca", "tags": "00001100111011010101000000110000100001011011001110101111010001100100101011122122111212212221211121221111211112211212122221222111222112221212122111111111111111111111", "positions_angstrom": [[2.664, 7.051, 7.504], [5.564, 3.476, 7.976], [6.219, 0.589, 7.005], [2.446, 10.055, 8.915], [4.348, 4.23, 11.754], [6.164, 0.194, 10.523], [6.163, 3.412, 6.475], [1.375, 8.033, 5.471], [8.829, 9.396, 12.093], [6.741, 6.614, 10.105], [0.026, 7.073, 12.247], [8.824, 4.387, 7.293], [4.874, 5.769, 11.796], [6.982, 3.257, 12.162], [7.292, 1.156, 8.118], [0.855, 5.32, 10.524], [5.41, 6.345, 5.982], [4.119, 7.198, 9.794], [6.736, 7.254, 5.672], [0.394, 9.954, 10.315], [0.376, 8.959, 7.723], [8.032, 5.595, 7.973], [9.531, 3.603, 8.533], [0.558, 3.048, 8.555], [3.46, 4.846, 8.554], [6.916, 9.828, 6.271], [5.354, 3.364, 12.701], [7.105, 2.646, 10.631], [0.179, 8.973, 6.124], [4.008, 6.889, 5.287], [3.392, 2.081, 8.576], [5.607, 4.732, 5.658], [1.264, 3.993, 11.322], [7.649, 8.38, 6.463], [3.836, 6.4, 8.431], [9.908, 4.815, 6.152], [5.872, 1.86, 6.008], [9.73, 10.467, 11.24], [5.21, 6.528, 7.58], [1.305, 7.702, 9.829], [3.065, 10.285, 13.546], [7.77, 8.082, 8.073], [5.334, 6.99, 10.834], [9.266, 6.903, 9.994], [9.162, 8.438, 5.825], [3.307, 0.58, 7.953], [7.961, 6.801, 9.036], [10.168, 0.932, 12.501], [0.397, 3.65, 12.642], [0.934, 4.253, 6.047], [2.762, 4.14, 12.007], [4.21, 3.451, 8.839], [7.273, 1.209, 9.821], [1.95, 9.185, 13.608], [1.136, 9.157, 9.142], [5.578, 9.953, 11.881], [0.987, 2.714, 5.425], [4.623, 3.503, 10.361], [1.383, 4.032, 7.576], [1.86, 5.415, 5.414], [4.829, 0.07, 7.701], [1.127, 2.909, 10.086], [8.759, 0.744, 10.204], [2.594, 0.757, 6.498], [7.766, 3.491, 6.494], [4.034, 10.342, 12.183], [0.278, 0.039, 5.618], [2.464, 6.873, 5.884], [5.659, 8.309, 11.692], [0.528, 1.597, 7.807], [0.267, 6.812, 10.702], [1.073, 1.298, 6.277], [6.962, 7.973, 15.701], [7.4, 5.131, 16.581], [8.82, 5.31, 19.564], [2.469, 8.752, 23.292], [0.998, 8.755, 21.898], [2.304, 4.918, 18.133], [8.969, 8.763, 21.691], [2.471, 1.75, 23.291], [9.204, 8.636, 19.333], [10.047, 10.477, 20.048], [7.4, 1.833, 18.5], [1.323, 0.003, 23.712], [9.922, 1.87, 17.696], [2.47, 5.248, 23.289], [10.387, 3.501, 22.176], [1.954, 2.433, 18.836], [7.724, 5.254, 23.276], [3.768, 7.001, 23.662], [5.133, 7.002, 22.186], [3.55, 1.666, 19.567], [3.767, 0.001, 23.667], [4.863, 1.824, 18.02], [9.188, 6.432, 14.838], [4.144, 10.168, 14.794], [8.97, 1.752, 21.694], [4.903, 5.328, 17.907], [1.002, 5.251, 21.893], [5.131, 0.002, 22.189], [3.815, 5.408, 19.577], [8.056, 9.982, 18.338], [5.136, 10.48, 20.082], [4.684, 3.786, 15.844], [3.715, 8.756, 21.706], [1.298, 3.306, 15.743], [10.313, 6.967, 20.018], [4.514, 3.557, 20.069], [7.995, 7.048, 18.794], [6.245, 8.753, 21.893], [5.134, 3.501, 22.186], [0.811, 3.421, 17.657], [7.208, 2.596, 16.039], [6.247, 1.75, 21.899], [10.087, 5.167, 17.88], [10.388, 7.002, 22.175], [3.752, 8.795, 19.586], [9.02, 7.006, 23.644], [6.577, 0.0, 23.711], [7.722, 8.754, 23.278], [8.973, 5.254, 21.691], [8.292, 6.888, 16.546], [1.323, 3.502, 23.713], [9.018, 0.005, 23.654], [3.719, 1.749, 21.705], [2.539, 7.256, 19.117], [8.403, 1.038, 16.533], [2.626, 10.361, 19.473], [7.725, 1.751, 23.282], [10.385, 0.005, 22.179], [3.767, 3.498, 23.662], [6.088, 0.213, 18.278], [9.109, 1.688, 19.564], [6.247, 5.254, 21.892], [6.578, 3.506, 23.707], [1.326, 7.0, 23.707], [4.897, 7.019, 20.133], [9.018, 3.504, 23.647], [1.005, 6.69, 17.952], [3.719, 5.248, 21.705], [6.256, 3.687, 17.52], [1.001, 1.753, 21.897], [6.579, 7.004, 23.705], [8.832, 10.027, 15.282], [4.333, 7.005, 15.528], [1.737, 6.502, 16.15], [6.452, 10.257, 13.206], [10.002, 3.474, 19.974], [2.486, 1.323, 13.715], [8.406, 0.34, 13.57], [4.835, 9.052, 17.836], [9.507, 1.93, 14.924], [0.777, 2.27, 14.026], [5.309, 1.809, 14.768], [10.064, 8.065, 17.539], [8.36, 4.105, 14.701], [0.756, 7.54, 14.333], [7.275, 4.265, 19.188], [5.192, 8.775, 15.838], [3.621, 5.364, 16.318], [6.386, 0.163, 16.294], [7.678, 4.668, 12.499], [7.485, 2.19, 13.271], [8.325, 6.931, 12.628]]}, "structure_after_r2SCAN": {"cell_angstrom": [10.5, 10.5, 29.0], "elements": "O O Si O Si O Si O O O O Si O Si O O Si O O O O O O Si O O O O Si O O O Si Si Si O O Si O O Si O Si O O Si Si O O Si O Si Si O Si Si O O O O O O O O O O O Si O O Si Si O O Hf Hf O O O Hf Hf O O O O Hf Hf O Hf O Hf Hf O O O O O O O Hf Hf O O O O O O O O O Hf Hf O O O Hf Hf O O Hf O Hf O O O O Hf O Hf Hf O Hf Hf O O O O O Hf O Hf O O O O O O O O Zr O O Zr Ca O Ca Ca O Zr Zr O O O Ca", "tags": "00001100111011010101000000110000100001011011001110101111010001100100101011122122111212212221211121221111211112211212122221222111222112221212122111111111111111111111", "positions_angstrom": [[2.664, 7.051, 7.504], [5.564, 3.476, 7.976], [6.219, 0.589, 7.005], [2.446, 10.055, 8.915], [4.34, 4.247, 11.756], [6.16, 0.213, 10.437], [6.163, 3.412, 6.475], [1.375, 8.033, 5.471], [8.764, 9.408, 11.988], [6.731, 6.616, 10.092], [-0.034, 7.092, 12.202], [8.824, 4.387, 7.293], [4.851, 5.794, 11.792], [6.987, 3.314, 12.024], [7.292, 1.156, 8.118], [0.866, 5.326, 10.524], [5.41, 6.345, 5.982], [4.114, 7.218, 9.782], [6.736, 7.254, 5.672], [0.351, 9.952, 10.238], [0.376, 8.959, 7.723], [8.032, 5.595, 7.973], [9.531, 3.603, 8.533], [0.558, 3.048, 8.555], [3.46, 4.846, 8.554], [6.916, 9.828, 6.271], [5.387, 3.376, 12.652], [7.047, 2.717, 10.489], [0.179, 8.973, 6.124], [4.008, 6.889, 5.287], [3.392, 2.081, 8.576], [5.607, 4.732, 5.658], [1.264, 3.995, 11.314], [7.649, 8.38, 6.463], [3.836, 6.4, 8.431], [9.908, 4.815, 6.152], [5.872, 1.86, 6.008], [9.719, 10.468, 11.18], [5.21, 6.528, 7.58], [1.316, 7.697, 9.825], [2.999, 10.26, 13.34], [7.77, 8.082, 8.073], [5.328, 7.004, 10.823], [9.275, 6.896, 9.942], [9.162, 8.438, 5.825], [3.307, 0.58, 7.953], [7.952, 6.799, 9.029], [10.209, 0.873, 12.453], [0.372, 3.621, 12.607], [0.934, 4.253, 6.047], [2.753, 4.153, 12.025], [4.21, 3.451, 8.839], [7.271, 1.248, 9.785], [1.824, 9.228, 13.346], [1.148, 9.142, 9.127], [5.545, 9.984, 11.774], [0.987, 2.714, 5.425], [4.581, 3.513, 10.366], [1.383, 4.032, 7.576], [1.86, 5.415, 5.414], [4.829, 0.07, 7.701], [1.145, 2.916, 10.076], [8.757, 0.841, 10.221], [2.594, 0.757, 6.498], [7.766, 3.491, 6.494], [3.976, 10.326, 11.989], [0.278, 0.039, 5.618], [2.464, 6.873, 5.884], [5.675, 8.333, 11.665], [0.528, 1.597, 7.807], [0.256, 6.81, 10.675], [1.073, 1.298, 6.277], [6.914, 7.868, 15.318], [7.298, 5.086, 16.341], [8.682, 5.282, 19.322], [2.335, 8.708, 23.041], [0.864, 8.711, 21.647], [2.159, 4.889, 17.94], [8.835, 8.719, 21.44], [2.337, 1.706, 23.04], [9.118, 8.611, 19.086], [9.944, 10.437, 19.817], [7.248, 1.836, 18.258], [1.189, -0.041, 23.461], [9.816, 1.821, 17.512], [2.336, 5.204, 23.038], [10.252, 3.457, 21.925], [1.832, 2.438, 18.722], [7.589, 5.209, 23.025], [3.634, 6.957, 23.41], [4.999, 6.958, 21.935], [3.444, 1.614, 19.319], [3.633, -0.043, 23.416], [4.721, 1.753, 17.738], [9.18, 6.369, 14.694], [4.051, 10.021, 14.583], [8.836, 1.708, 21.443], [4.767, 5.259, 17.66], [0.868, 5.207, 21.642], [4.997, -0.042, 21.937], [3.702, 5.354, 19.332], [7.97, 10.028, 18.16], [5.031, 10.438, 19.84], [4.552, 3.718, 15.613], [3.581, 8.712, 21.455], [1.242, 3.267, 15.642], [10.2, 6.933, 19.772], [4.428, 3.505, 19.818], [7.886, 7.049, 18.545], [6.111, 8.709, 21.641], [5.0, 3.457, 21.934], [0.67, 3.388, 17.536], [7.097, 2.538, 15.793], [6.113, 1.706, 21.648], [9.945, 5.142, 17.645], [10.254, 6.958, 21.923], [3.669, 8.739, 19.324], [8.886, 6.961, 23.393], [6.443, -0.044, 23.459], [7.588, 8.71, 23.026], [8.839, 5.21, 21.44], [8.196, 6.835, 16.318], [1.189, 3.458, 23.461], [8.884, -0.039, 23.403], [3.585, 1.705, 21.454], [2.434, 7.231, 18.868], [8.306, 1.004, 16.35], [2.551, 10.308, 19.136], [7.591, 1.707, 23.031], [10.251, -0.039, 21.928], [3.633, 3.454, 23.41], [5.964, 0.177, 18.033], [8.95, 1.623, 19.335], [6.113, 5.209, 21.64], [6.444, 3.462, 23.456], [1.191, 6.956, 23.456], [4.783, 6.961, 19.884], [8.884, 3.46, 23.396], [0.894, 6.65, 17.731], [3.585, 5.204, 21.454], [6.138, 3.652, 17.266], [0.867, 1.709, 21.646], [6.445, 6.96, 23.454], [8.763, 9.979, 15.116], [4.25, 6.922, 15.313], [1.636, 6.478, 15.94], [6.365, 10.387, 13.102], [9.855, 3.432, 19.713], [2.515, 1.32, 13.603], [8.358, 0.358, 13.433], [4.796, 8.959, 17.601], [9.466, 1.881, 14.807], [0.76, 2.2, 13.944], [5.168, 1.729, 14.618], [9.975, 8.055, 17.3], [8.365, 4.06, 14.52], [0.67, 7.63, 14.235], [7.133, 4.268, 18.945], [5.149, 8.671, 15.602], [3.478, 5.289, 16.08], [6.306, 0.079, 16.07], [7.652, 4.735, 12.352], [7.606, 2.245, 13.049], [8.258, 6.97, 12.592]]}, "run_times": ["melt and quench of 2 cells with the learned potential PET-MAD, 64 runs (164 atoms): 1,963 to 5,732 s each on 4 vCPUs (AMD EPYC, Intel Xeon).", "r²SCAN relaxation, 127 runs (164 atoms): 104 to 916 s each on 16 vCPUs (AMD EPYC, Intel Xeon).", "HSE06 single point, 4 runs (164 atoms): 477 to 692 s each on 16 vCPUs (AMD EPYC, Intel Xeon)."]}